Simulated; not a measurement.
{"formula": "K4Zn2SnGe", "space_group": "Amm2", "property": "relaxed structure and formation energy", "method": {"name": "r²SCAN", "program": "dft", "known_error": "On alloys and other crystals with few anions or none in our tests, it missed measured formation enthalpies by 0.05 eV per atom and volumes by 1.5% on average. Its competing phases and elements may have used any of our builds. Put on one zero, their energies agreed within 0.13 meV per atom in nine of ten, but about one magnetic run in fifty ended in another state."}, "notes": ["A learned potential took the relaxation's first steps, and DFT finished it. No distortion of lower symmetry was looked for, except any that an order of spins or orbitals brings, so the crystal may be unstable against one.", "The values with spin–orbit coupling rest on a further run, with no atom moved. All the others leave it out.", "The hull is built from a list of measured and predicted phases of these elements, in the same method. Most of those were relaxed by a learned potential and then loosely by DFT, which in a few left the potential's cell as it was.", "A label such as K1 counts that element's sites, in the structure's order.", "The formation energy is relative to bcc K, hcp Zn, grey Sn and diamond Ge.", "Our list of phases has no other structure of this formula, so none was compared."], "caution": "Some of these results are doubtful; see the notes after them.", "values": {"formation_energy_eV_per_atom": -0.23, "energy_above_hull_meV_per_atom": 0, "cohesive_energy_eV_per_atom": 1.92, "band_gap_eV": 0.48, "gap_is_direct": false, "least_direct_gap_eV": 0.76, "density_g_per_cm3": 2.98, "volume_Å3_per_atom": 33.29, "magnetic_order": "none", "formation_energy_with_spin_orbit_eV_per_atom": -0.231, "band_gap_with_spin_orbit_eV": 0.48, "least_direct_gap_with_spin_orbit_eV": 0.75, "dimensions_of_bonding": 3, "is_polar": true, "nearest_neighbours_Å": {"Zn–Ge": 2.39, "Zn–Sn": 2.59, "K–K": 3.5, "K–Ge": 3.6}, "neighbours": {"K1": "7 K at 3.50 to 4.39 Å, 2 Zn at 3.61 Å, 2 Sn at 3.64 and 3.76 Å and 2 Ge at 3.67 Å [2 more Zn at 4.17 Å]", "K2": "2 Ge at 3.60 and 3.61 Å, 7 K at 3.69 to 4.31 Å, 2 Sn at 3.77 Å and 4 Zn (2 at 3.77 and 2 at 3.91 Å)", "Zn": "1 Ge at 2.39 Å, 1 Sn at 2.59 Å, 1 Zn at 2.89 Å and 6 K (2 at 3.61, 2 at 3.77 and 2 at 3.91 Å) [1 more Zn at 3.37 Å]", "Sn": "2 Zn at 2.59 Å (81° apart) and 8 K (2 at 3.64, 2 at 3.76 and 4 at 3.77 Å)", "Ge": "2 Zn at 2.39 Å (74° apart) and 8 K (2 at 3.60, 2 at 3.61 and 4 at 3.67 Å)"}, "lowest_mixture_of_other_formulas": [{"formula": "K2ZnGe", "space_group": "Cmcm", "share_of_atoms": 0.5, "formation_energy_eV_per_atom": -0.208, "structure_is_by_analogy": true}, {"formula": "K2ZnSn", "space_group": "Cmcm", "share_of_atoms": 0.5, "formation_energy_eV_per_atom": -0.251, "structure_is_by_analogy": true}], "energy_above_that_mixture_meV_per_atom": -1}, "structure": {"cell": {"a": 6.26, "b": 10.671, "c": 7.973}, "sites": [["K", "4d", 0, 0.1641, 0], ["K", "4e", 0.5, 0.173, 0.2935], ["Zn", "4c", 0.2693, 0, 0.6645], ["Sn", "2a", 0, 0, 0.418], ["Ge", "2b", 0.5, 0, 0.9038]], "relaxed_in": "r²SCAN", "before_relaxation": {"source": "a calculated one from the Open Quantum Materials Database", "space_group": "Amm2", "cell": {"a": 6.274, "b": 10.715, "c": 8.063}, "sites": [["K", "4d", 0, 0.1689, 0], ["K", "4e", 0.5, 0.1728, 0.2899], ["Zn", "4c", 0.2613, 0, 0.6545], ["Sn", "2a", 0, 0, 0.399], ["Ge", "2b", 0.5, 0, 0.8937]]}}, "notes_on_the_results": {"notes": ["With a gap as narrow as this crystal's, r²SCAN can put the wrong valley lowest, as it does in Ge.", "No moments survive from a start with parallel spins.", "The band gap is indirect, from the zone-boundary point k = (0, 1, 0) to a point near k = (0, 0, 0.08). The least direct gap lies at Γ. Here k is in the reciprocal axes of the conventional cell.", "In r²SCAN, a gap as narrow as this crystal's is often half the real one, or less."]}, "run_times": {"relaxation_and_ground_state": ["The learned potential PET-MAD, first guess at the structure, which DFT may not use (8 atoms): 12 s on 4 vCPUs (AMD EPYC).", "r²SCAN single point, 4 runs (8 atoms): from 7 s (48 k-points) to 19 s (192 k-points) on 4 vCPUs (AMD EPYC), summing to 52 s.", "r²SCAN relaxation (8 atoms, 72 k-points, 4 steps): 19 s on 4 vCPUs (AMD EPYC).", "r²SCAN single point with band energies (8 atoms, 105 k-points, bands at 100 k-points): 12 s on 16 vCPUs (AMD EPYC).", "r²SCAN single point with band energies, 2 runs (8 atoms, 105 k-points): 14 s (bands at 7 k-points) and 16 s (bands at 8 k-points) on 4 vCPUs (AMD EPYC).", "r²SCAN+SOC single point with band energies (8 atoms, 48 k-points, bands at 12 k-points): 10 s on 16 vCPUs (AMD EPYC).", "Together these used 13 vCPU-minutes."]}}